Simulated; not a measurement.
{"material": "Ruddlesden–Popper Sr₄Hf₃O₁₀, stress-free", "wanted": "its permittivity, soft modes and gap, as a capacitor's dielectric", "series": ["Ruddlesden–Popper Sr₄M₃O₁₀, stress-free: M changes", "Ruddlesden–Popper Srₙ₊₁HfₙO₃ₙ₊₁, stress-free: n changes", "Ruddlesden–Popper A₄Hf₃O₁₀, stress-free: A changes"], "method": "Plane-wave PAW DFT in VASP 6.6.1 (a patched build, r10), at 0 K and without spin, in a neutral periodic cell, Sr₈Hf₆O₂₀. It has a cutoff of 600 eV, mostly the GW potentials, a correction for Pulay stress, and 16 k-points, moved a quarter of a step off Γ. The learned potential PET-MAD searched for distortions from 34 shaken starts, and PBEsol relaxed its lowest 3 minima and went on from the lowest. Each functional relaxed the atoms and the lattice itself, and went on downhill wherever a vibration at Γ was unstable, alone or with a strain, whose stiffness was taken from the learned potential. So only distortions with this cell's period were tried. Force constants are by central differences: along all 99 directions in PBEsol, and along the soft and polar ones (20 in r²SCAN+rVV10 and 19 in the LDA) in the others, with PBEsol's between the rest. Optical permittivities and Born charges are by perturbation theory, which VASP doesn't have for meta-GGAs. So each permittivity that is labelled r²SCAN+rVV10 has that functional's structure and forces, but PBEsol's optical part and Born charges on that structure. For fields of 1 MV/cm, the atoms are relaxed at fixed strain under the field's forces on their zero-field Born charges, with the symmetry that the field leaves. Gaps are on a finer mesh through Γ. A hybrid's is for the r²SCAN+rVV10 structure, as PBEsol's gap there plus the hybrid's change from it on a coarse mesh. The dielectric-dependent hybrid is PBE0 with its share of exact exchange set to 1 over PBEsol's mean optical permittivity there.", "definitions": "Permittivities are relative and at fixed strain, for one domain with classical ions at 0 K, and have no part from moving walls, hopping defects or carriers. a, b and c are the conventional axes of the ideal Ruddlesden–Popper structure, as this cell deforms them. Where it shears them, values along a, b and c are along the three perpendicular directions that lie nearest to them. A mean is a third of the trace. A numerical range is for every force constant being 0.1 eV/Å² stiffer or softer, and a permittivity is given as over a value where a direction that carries a dipole is too flat to resolve. The permittivity between two fields is the change in electric displacement over the change in field, each applied to the relaxed cell. An axis's soft mode is the lowest transverse vibration that gives at least a tenth of the ions' permittivity along it, or else the one that gives most. Where several give about a tenth, a slight change in the forces can change which that is. A negative frequency is an imaginary one. A polar distortion is one that allows a polarisation which the ions on their ideal sites wouldn't, and may be only a dopant's off-centring. Shifts are from the nearest ideal sites, less the anions' mean shift. Their polarisation has no part from the electrons, and includes that of the atoms that move around a dopant or vacancy, which isn't ferroelectricity. Space groups hold within 0.012 Å, and coordinations are Hoppe's effective ones. A cell's framework is the bonds of the cations on Hf's sites, up to 1.3 times each one's mean length. The cell counts as its phase while it keeps most of the ideal framework's bonds, gains few others, and keeps roughly its shape, so it may be tilted, distorted, or rebuilt around a dopant.", "known_errors": ["Against measurements, where the first method is judged by marks that were set beforehand. In these checks alone, a cell with any polar distortion counts as having a 1/ε of 0, since none of the measured crystals is ferroelectric.", "1/ε of zirconates, hafnates, scandates and like perovskites at room temperature, in r²SCAN+rVV10, PBEsol and the LDA: 22 values are off by a mean 10%, 13% and 11%, or with signs −2.5%, −8% and −2.3% (mark 20%). That passes.", "1/ε between undoped oxides or their axes, in r²SCAN+rVV10, PBEsol and the LDA: 20 changes are off by 23%, 24% and 26% of their mean size (mark 50%); the sign is right in 20, 20 and 20 of 20 (mark 80%). That passes. Scored again afterwards, with each polar cell's own permittivity: 20 changes are off by 24%, 26% and 26% of their mean size; the sign is right in 20, 19 and 20 of 20.", "The permittivity in a field has no check against measurements for such oxides.", "Undoped oxides' soft modes at room temperature, in r²SCAN+rVV10, PBEsol and the LDA: 11 values are off by a mean 17%, 27% and 15%, or with signs −14%, −27% and −9% (mark 15%). That misses.", "Undoped oxides' lattice constants at room temperature, in r²SCAN+rVV10, PBEsol and the LDA: 12 values are off by a mean 0.2%, 0.3% and 1.2%, or with signs −0.2%, −0.3% and −1.2% (mark 0.5%). That passes.", "Undoped oxides' optical permittivity, which for the first method is PBEsol's on its structure, in r²SCAN+rVV10, PBEsol and the LDA: 7 values are off by a mean 15%, 16% and 15%, or with signs 15%, 16% and 15% (mark 10%). That misses.", "Undoped oxides' gaps, mostly optical ones, in HSE06, the dielectric-dependent hybrid, r²SCAN+rVV10, PBEsol and the LDA: 18 values are off by a mean 8%, 6%, 29%, 42% and 40%, or with signs −2.6%, 3.0%, −29%, −42% and −40% (mark 10%); 11 changes are off by 38%, 20%, 38%, 48% and 43% of their mean size (mark 50%); the sign is right in 10, 11, 10, 9 and 10 of 11 (mark 80%). That passes.", "A ferroelectric cell's permittivity is that of one frozen domain. So a dopant or strain that makes it more polar can lower it here, and yet raise it at room temperature, by bringing the Curie point nearer. No such permittivity has a check against measurements.", "A finer k-mesh moved a soft mode's force constant by up to 0.1 eV/Å² in rutile, anatase and SrTiO₃, which is about 3% of a permittivity of 100, and 30% of one of 1,000. Equivalent axes can differ by as much. Four cases were repeated whole on finer meshes, which moved their gaps by under 1%.", "In the first 63 repeats in Quantum ESPRESSO, with other potentials, PBEsol's 1/ε differed by a median 3%. Soft crystals differed more: KTaO₃'s permittivity was about 330 here and 2,500 there, and BaO's 109 and 75.", "The learned potential slightly favours polar forms. Of the first 135 cells that were searched again from another seed, two ended lower, by 1 and 4 meV per formula unit. "], "static_permittivity_along_a_b_c": {"r²SCAN+rVV10": [28.0, 28.0, 18.9], "PBEsol": [29.3, 29.3, 20.1], "LDA": [27.0, 27.0, 19.2]}, "mean_static_permittivity": {"r²SCAN+rVV10": 25.0, "PBEsol": 26.2, "LDA": 24.4}, "principal_static_permittivities": {"r²SCAN+rVV10": [18.9, 23.8, 32.1], "PBEsol": [20.1, 25.7, 32.9], "LDA": [19.2, 24.2, 29.9]}, "optical_permittivity_along_a_b_c": {"PBEsol": [4.28, 4.28, 4.25], "LDA": [4.3, 4.3, 4.27]}, "along b (the most polarisable axis in PBEsol)": {"static_permittivity's_numerical_range": {"r²SCAN+rVV10": [27.2, 28.8], "PBEsol": [28.5, 30.2], "LDA": [26.4, 27.8]}, "permittivity_between_fields_of_±1_MV_per_cm": {"r²SCAN+rVV10": 28.0, "PBEsol": 29.4, "LDA": 27.1}, "polarisation_gained_in_each_field_uC_per_cm2": {"r²SCAN+rVV10": [2.39, 2.39], "PBEsol": [2.51, 2.51], "LDA": [2.31, 2.31]}, "energy_stored_in_each_field_J_per_cm3": {"r²SCAN+rVV10": [1.2, 1.2], "PBEsol": [1.26, 1.26], "LDA": [1.16, 1.16]}}, "soft_mode_along_a_b_c_per_cm": {"r²SCAN+rVV10": [242, 242, 147], "PBEsol": [175, 175, 143], "LDA": [178, 178, 149]}, "its_share_of_the_ions'_permittivity": {"r²SCAN+rVV10": [0.1, 0.1, 0.17], "PBEsol": [0.14, 0.14, 0.17], "LDA": [0.14, 0.14, 0.16]}, "the_cell's_lowest_and_highest_optical_vibration_per_cm": {"PBEsol": [58, 805]}, "gap_eV": {"r²SCAN+rVV10": 4.76, "PBEsol": 4.18, "LDA": 4.18, "HSE06": 5.83, "dielectric-dependent hybrid": 6.43}, "dielectric-dependent_hybrid's_share_of_exact_exchange": 0.234, "space_group": {"r²SCAN+rVV10": "P2_1/c", "PBEsol": "P2_1/c", "LDA": "P2_1/c"}, "a_b_c_A": {"r²SCAN+rVV10": [4.079, 4.079, 28.987], "PBEsol": [4.079, 4.079, 28.903], "LDA": [4.044, 4.044, 28.648]}, "angles_deg": {"r²SCAN+rVV10": [90.2, 90.2, 90.1], "PBEsol": [90.3, 90.3, 89.9], "LDA": [90.3, 90.3, 89.9]}, "volume_per_formula_unit_A3": {"r²SCAN+rVV10": 241.19, "PBEsol": 240.44, "LDA": 234.22}, "mean_polar_shift_of_Hf_along_a_b_c_A": {"r²SCAN+rVV10": [0.0, 0.0, 0.0], "PBEsol": [0.0, 0.0, 0.0], "LDA": [0.0, 0.0, 0.0]}, "mean_angle_at_the_anions_that_join_octahedra_deg": {"r²SCAN+rVV10": 159.0, "PBEsol": 157.7, "LDA": 156.8}, "what_explains_them_in_r²SCAN+rVV10": {"by_element": {"Sr": {"mean_bond_A": 2.655, "shortest_bond_A": 2.428, "coordination": 7.4, "largest_shift_A": 0.16, "mean_PBEsol_born_charge_along_a_b_c_e": [2.44, 2.44, 2.59]}, "Hf": {"mean_bond_A": 2.076, "shortest_bond_A": 2.063, "coordination": 6.0, "largest_shift_A": 0.09, "mean_PBEsol_born_charge_along_a_b_c_e": [5.67, 5.67, 5.37]}, "O": {"largest_shift_A": 0.4, "mean_PBEsol_born_charge_along_a_b_c_e": [-2.68, -2.68, -2.65]}}, "framework's_bonds": {"ideal": 36, "lost": 0, "new": 0}, "valence_edge": {"over_the_mean_potential_at_the_oxygen_cores_eV": 121.48, "elements'_shares": {"O": 0.95}}, "conduction_edge": {"over_the_mean_potential_at_the_oxygen_cores_eV": 126.24, "elements'_shares": {"Hf": 0.8, "Sr": 0.14, "O": 0.06}}}, "run_times": ["a search with the learned potential PET-MAD, 3 runs (16 to 34 atoms): 47 to 201 s each on 16 vCPUs (AMD EPYC).", "PBEsol relaxation in VASP, 4 runs (34 atoms): 416 to 586 s each on 32 vCPUs (AMD EPYC).", "PBEsol forces on displaced atoms in VASP, 5 runs (34 atoms): 1,626 to 2,181 s each on 32 vCPUs (AMD EPYC).", "r²SCAN+rVV10 relaxation in VASP (34 atoms): 1,050 s on 32 vCPUs (AMD EPYC).", "PBEsol permittivity and Born charges by perturbation theory in VASP, 2 runs (34 atoms): 2,130 to 2,246 s each on 32 vCPUs (AMD EPYC).", "r²SCAN+rVV10 forces on displaced atoms in VASP, 7 runs (34 atoms): 586 to 1,396 s each on 32 vCPUs (AMD EPYC).", "r²SCAN+rVV10 relaxation under constant forces in VASP (34 atoms): 1,088 s on 32 vCPUs (AMD EPYC).", "r²SCAN+rVV10 levels on a fine mesh in VASP (34 atoms): 371 s on 32 vCPUs (AMD EPYC).", "PBEsol relaxation under constant forces in VASP (34 atoms): 338 s on 32 vCPUs (Intel Xeon).", "PBEsol levels on a fine mesh in VASP, 2 runs (34 atoms): 182 to 255 s each on 32 vCPUs (AMD EPYC).", "LDA relaxation in VASP (34 atoms): 674 s on 32 vCPUs (AMD EPYC).", "LDA forces on displaced atoms in VASP, 3 runs (34 atoms): 295 to 1,385 s each on 32 vCPUs (AMD EPYC).", "LDA permittivity and Born charges by perturbation theory in VASP (34 atoms): 1,218 s on 32 vCPUs (AMD EPYC).", "LDA relaxation under constant forces in VASP (34 atoms): 297 s on 32 vCPUs (Intel Xeon).", "LDA levels on a fine mesh in VASP (34 atoms): 232 s on 32 vCPUs (AMD EPYC).", "HSE06 single point in VASP, 3 runs (16 to 34 atoms): 338 to 1,574 s each on 32 vCPUs (AMD EPYC, Intel Xeon).", "dielectric-dependent hybrid single point in VASP (34 atoms): 1,994 s on 32 vCPUs (AMD EPYC).", "PBEsol relaxation in VASP, 4 runs (16 to 20 atoms): 121 to 211 s each on 16 vCPUs (AMD EPYC, Intel Xeon).", "PBEsol forces on displaced atoms in VASP, 3 runs (16 to 20 atoms): 356 to 791 s each on 16 vCPUs (AMD EPYC, Intel Xeon).", "r²SCAN+rVV10 relaxation in VASP, 2 runs (16 to 20 atoms): 925 to 967 s each on 16 vCPUs (AMD EPYC).", "PBEsol permittivity and Born charges by perturbation theory in VASP, 2 runs (16 to 20 atoms): 544 to 752 s each on 16 vCPUs (AMD EPYC).", "r²SCAN+rVV10 forces on displaced atoms in VASP, 3 runs (16 to 20 atoms): 690 to 888 s each on 16 vCPUs (AMD EPYC).", "LDA relaxation in VASP, 2 runs (16 to 20 atoms): 299 to 301 s each on 16 vCPUs (AMD EPYC).", "LDA forces on displaced atoms in VASP, 4 runs (16 to 20 atoms): 120 to 584 s each on 16 vCPUs (AMD EPYC, Intel Xeon).", "PBEsol levels on a fine mesh in VASP, 2 runs (16 to 20 atoms): 141 to 229 s each on 16 vCPUs (AMD EPYC, Intel Xeon)."]}